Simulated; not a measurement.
{"material": "W(110) on TiSi(001) (FeB structure)", "family": "metal films on silicides and a germanide", "design": {"metal": "W(110)", "substrate": "TiSi(001)"}, "interface": "W(110) on TiSi(001) (FeB structure)", "metal_structure": "bcc", "model": "A clean film on a clean face, at 0 K. It is strained to a common cell with at least six of its atoms to a layer, and never to a smaller one or a multiple of that, even where the two lattices match, so it usually meets the face at many different sites. The work of adhesion is the work to part them, or twice the metal's surface energy if that is less. The contact angle follows from it by the Young–Dupré equation.", "method": "r²SCAN+rVV10 with PAW at 450 eV, in the DFT code. The learned potential PET-MAD searched for the face's reconstruction and the film's placing, and DFT relaxed the lowest that it found, with the ceramic's lower half held and the film's outer layers rigid. There is no dipole correction. Each material's crystal and surface energy, and an insulator's band edges, were calculated once beforehand, and aren't among this design's timed runs.", "check_against_measurements": {"summary": "No measurement of wetting was found for these crystals, so the values are unchecked. On insulating oxides and halides, the same method's changes were 0.73 J/m² off, against 0.84 for predicting none.", "properties": {}}, "work_of_adhesion_J_per_m2": 4.11, "work_to_part_J_per_m2": 4.11, "work_to_part_before_sides_relax_J_per_m2": 4.8, "work_to_part_by_PET_MAD_J_per_m2": 3.63, "given_back_as_sides_relax_J_per_m2": {"film": 0.25, "ceramic": 0.44}, "contact_angle_degrees": 87, "metal_surface_energy_J_per_m2": 3.91, "ceramic_surface_energy_mean_of_both_faces_J_per_m2": 2.23, "first_layer_above_highest_ceramic_atom_angstrom": 1.87, "first_layer_to_nearest_ceramic_atom": {"W–Ti": {"least_angstrom": 2.54, "mean_angstrom": 2.91, "film_atoms": 10, "film_atoms_near_the_least": 5, "near_means_within_angstrom": 0.35}, "W–Si": {"least_angstrom": 2.45, "mean_angstrom": 2.63, "film_atoms": 10, "film_atoms_near_the_least": 9, "near_means_within_angstrom": 0.35}}, "in_the_top_angstrom_of_a_cell_of_the_bare_face": "2 Si and 1 Ti", "area_angstrom2": 70.6, "film_principal_strains": [0.0455, -0.044], "angle_as_laid_between_film_shortest_in_plane_bond_and_face_shortest_repeat_degrees": 27.1, "k_mesh": [4, 3, 1], "crystals": ["TiSi is indexed in Pnma, with a = 6.490 Å, b = 3.627 Å, c = 4.982 Å, as DFT relaxed it. It started from the Materials Project's entry mp-7092, which PET-MAD relaxed first."], "structure_relaxed_by_PET_MAD": {"cell_angstrom": [[-6.49, 3.627, 0.0], [-6.49, -7.255, 0.0], [0.0, 0.0, 28.283]], "elements": ["Ti", "Ti", "Ti", "Si", "Si", "Si", "Si", "Si", "Si", "Ti", "Ti", "Ti", "Ti", "Ti", "Ti", "Si", "Si", "Si", "Si", "Si", "Si", "Ti", "Ti", "Ti", "Ti", "Ti", "Ti", "Si", "Si", "Si", "Si", "Si", "Si", "Ti", "Ti", "Ti", "Ti", "Ti", "Ti", "Si", "Si", "Si", "Si", "Si", "Si", "Ti", "Ti", "Ti", "W", "W", "W", "W", "W", "W", "W", "W", "W", "W", "W", "W", "W", "W", "W", "W", "W", "W", "W", "W", "W", "W", "W", "W", "W", "W", "W", "W", "W", "W", "W", "W", "W", "W", "W", "W", "W", "W", "W", "W"], "positions_angstrom": [[-11.623, -2.719, 5.613], [-5.133, 0.908, 5.613], [-5.133, -2.719, 5.613], [-9.939, -0.906, 5.5], [-9.939, -4.533, 5.5], [-3.449, -0.906, 5.5], [-6.763, -0.906, 6.439], [-6.763, -4.533, 6.439], [-6.763, 2.721, 6.439], [-8.629, -2.72, 6.701], [-2.139, 0.908, 6.701], [-8.629, 0.908, 6.701], [-4.405, -4.534, 7.97], [-10.895, -4.534, 7.97], [-4.405, -0.906, 7.97], [-6.224, -6.348, 8.013], [-6.224, 0.907, 8.013], [-6.224, -2.72, 8.013], [-9.45, -2.72, 9.078], [-2.959, 0.907, 9.078], [-2.959, -2.72, 9.078], [-7.632, -0.907, 9.159], [-7.632, -4.534, 9.159], [-1.141, -0.907, 9.159], [-11.791, -2.686, 10.422], [-5.351, 0.871, 10.418], [-5.336, -2.701, 10.44], [-9.986, -0.882, 10.544], [-10.056, -4.56, 10.541], [-3.524, -0.912, 10.586], [-6.721, -0.888, 11.674], [-6.722, -4.536, 11.546], [-6.716, 2.752, 11.504], [-8.597, -2.759, 11.628], [-2.103, 0.91, 11.692], [-8.498, 0.926, 11.655], [-4.288, -4.246, 13.014], [-11.101, -4.892, 12.947], [-4.408, -1.058, 13.162], [-5.882, -6.191, 13.079], [-6.362, 0.726, 14.01], [-6.236, -2.781, 13.089], [-9.954, -2.895, 13.875], [-3.048, 0.801, 14.19], [-2.505, -2.637, 14.109], [-7.989, -1.338, 13.975], [-7.907, -4.51, 13.932], [-1.009, -0.532, 13.904], [-11.698, -2.384, 15.757], [-9.016, -2.766, 16.182], [-6.442, -3.071, 15.956], [-10.367, 0.122, 16.013], [-12.924, -4.944, 16.138], [-10.343, -5.187, 16.138], [-7.769, -5.734, 16.157], [-7.764, -0.145, 16.222], [-11.688, -7.774, 16.009], [-15.618, -4.58, 16.088], [-12.301, -0.92, 18.235], [-9.727, -1.28, 18.314], [-7.099, -1.656, 18.319], [-4.528, -2.008, 18.271], [-13.604, -3.456, 18.324], [-11.011, -3.781, 18.315], [-8.388, -4.178, 18.34], [-14.911, -5.99, 18.354], [-12.295, -6.352, 18.328], [-9.728, -6.711, 18.328], [-11.658, -2.366, 20.547], [-9.062, -2.728, 20.547], [-6.465, -3.091, 20.547], [-10.36, 0.173, 20.547], [-12.956, -4.905, 20.547], [-10.36, -5.268, 20.547], [-7.763, -5.63, 20.547], [-7.763, -0.189, 20.547], [-11.658, -7.807, 20.547], [-15.552, -4.542, 20.547], [-12.307, -0.915, 22.782], [-9.71, -1.278, 22.782], [-7.114, -1.64, 22.782], [-4.518, -2.003, 22.782], [-13.605, -3.454, 22.782], [-11.009, -3.817, 22.782], [-8.412, -4.179, 22.782], [-14.903, -5.993, 22.782], [-12.307, -6.356, 22.782], [-9.71, -6.719, 22.782]]}, "structure_relaxed_by_DFT": {"cell_angstrom": [[-6.49, 3.627, 0.0], [-6.49, -7.255, 0.0], [0.0, 0.0, 28.283]], "elements": ["Ti", "Ti", "Ti", "Si", "Si", "Si", "Si", "Si", "Si", "Ti", "Ti", "Ti", "Ti", "Ti", "Ti", "Si", "Si", "Si", "Si", "Si", "Si", "Ti", "Ti", "Ti", "Ti", "Ti", "Ti", "Si", "Si", "Si", "Si", "Si", "Si", "Ti", "Ti", "Ti", "Ti", "Ti", "Ti", "Si", "Si", "Si", "Si", "Si", "Si", "Ti", "Ti", "Ti", "W", "W", "W", "W", "W", "W", "W", "W", "W", "W", "W", "W", "W", "W", "W", "W", "W", "W", "W", "W", "W", "W", "W", "W", "W", "W", "W", "W", "W", "W", "W", "W", "W", "W", "W", "W", "W", "W", "W", "W"], "positions_angstrom": [[-11.623, -2.719, 5.613], [-5.133, 0.908, 5.613], [-5.133, -2.719, 5.613], [-9.939, -0.906, 5.5], [-9.939, -4.533, 5.5], [-3.449, -0.906, 5.5], [-6.763, -0.906, 6.439], [-6.763, -4.533, 6.439], [-6.763, 2.721, 6.439], [-8.629, -2.72, 6.701], [-2.139, 0.908, 6.701], [-8.629, 0.908, 6.701], [-4.405, -4.534, 7.97], [-10.895, -4.534, 7.97], [-4.405, -0.906, 7.97], [-6.224, -6.348, 8.013], [-6.224, 0.907, 8.013], [-6.224, -2.72, 8.013], [-9.45, -2.72, 9.078], [-2.959, 0.907, 9.078], [-2.959, -2.72, 9.078], [-7.632, -0.907, 9.159], [-7.632, -4.534, 9.159], [-1.141, -0.907, 9.159], [-11.789, -2.683, 10.414], [-5.366, 0.877, 10.431], [-5.348, -2.699, 10.438], [-9.986, -0.882, 10.554], [-10.055, -4.561, 10.559], [-3.527, -0.912, 10.58], [-6.74, -0.896, 11.681], [-6.714, -4.538, 11.555], [-6.714, 2.76, 11.509], [-8.595, -2.772, 11.619], [-2.098, 0.902, 11.687], [-8.506, 0.94, 11.65], [-4.294, -4.268, 12.988], [-11.144, -4.931, 12.97], [-4.407, -1.042, 13.09], [-5.915, -6.223, 13.061], [-6.376, 0.685, 13.992], [-6.243, -2.778, 13.099], [-9.98, -2.946, 13.87], [-3.055, 0.775, 14.187], [-2.58, -2.632, 14.089], [-8.047, -1.344, 13.948], [-7.91, -4.517, 13.904], [-1.035, -0.584, 13.882], [-11.697, -2.379, 15.773], [-9.008, -2.751, 16.177], [-6.45, -3.057, 15.932], [-10.35, 0.098, 16.026], [-12.908, -4.934, 16.132], [-10.326, -5.193, 16.123], [-7.762, -5.73, 16.133], [-7.753, -0.125, 16.192], [-11.675, -7.775, 16.006], [-15.597, -4.576, 16.09], [-12.297, -0.923, 18.228], [-9.716, -1.275, 18.288], [-7.09, -1.648, 18.296], [-4.523, -2.006, 18.25], [-13.591, -3.456, 18.299], [-11.006, -3.79, 18.297], [-8.383, -4.174, 18.311], [-14.901, -5.983, 18.334], [-12.283, -6.352, 18.305], [-9.717, -6.711, 18.31], [-11.647, -2.362, 20.527], [-9.051, -2.725, 20.527], [-6.455, -3.088, 20.527], [-10.349, 0.177, 20.527], [-12.945, -4.902, 20.527], [-10.349, -5.264, 20.527], [-7.753, -5.627, 20.527], [-7.753, -0.186, 20.527], [-11.647, -7.803, 20.527], [-15.542, -4.539, 20.527], [-12.296, -0.911, 22.762], [-9.7, -1.274, 22.762], [-7.104, -1.637, 22.762], [-4.508, -2.0, 22.762], [-13.594, -3.45, 22.762], [-10.998, -3.813, 22.762], [-8.402, -4.176, 22.762], [-14.893, -5.99, 22.762], [-12.296, -6.352, 22.762], [-9.7, -6.715, 22.762]]}, "run_times": ["search of a film's placings with PET-MAD (88 atoms): 94 s on 16 vCPUs (AMD EPYC).", "r²SCAN+rVV10 relaxation of a slab, 5 runs (40 to 88 atoms): 43 to 465 s each on 16 vCPUs (AMD EPYC, Intel Xeon)."]}